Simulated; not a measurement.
{"formula": "SrIrGe2", "space_group": "Cmcm", "property": "electric field gradients and quadrupole couplings", "method": {"name": "r²SCAN", "program": "dft", "known_error": "These runs use's own PAW data, which differ from the ground state's."}, "notes": ["The gradients are for atoms at rest. Vzz is the tensor's principal value of largest size. A coupling is the size of eQVzz/h, for the isotope's tabulated quadrupole moment Q (Stone, IAEA, INDC(NDS)-0833, 2021). A site's number counts its element's sites in the structure's order.", "Spin–orbit coupling is left out, which can move the gradients at and beside Ir. In our tests it moved some heavy elements' by next to nothing, and Bi's in Bi₂Se₃ by over half."], "caution": "Some of these results are doubtful; see the notes after them.", "values": {"sites": {"Sr": {"Vzz_1e21_V_per_m2": 2.18, "asymmetry": 0.12, "isotope": "87Sr", "quadrupole_coupling_size_MHz": 16.1, "highest_NQR_line_MHz": 2.68}, "Ir": {"Vzz_1e21_V_per_m2": 6.75, "asymmetry": 0.91, "Vzz_axis": "along c", "isotope": "191Ir", "quadrupole_coupling_size_MHz": 133, "highest_NQR_line_MHz": 75.2}, "Ge1": {"Vzz_1e21_V_per_m2": 9.35, "asymmetry": 0.33, "isotope": "73Ge", "quadrupole_coupling_size_MHz": 44.3, "highest_NQR_line_MHz": 7.32}, "Ge2": {"Vzz_1e21_V_per_m2": 3.54, "asymmetry": 0.74, "isotope": "73Ge", "quadrupole_coupling_size_MHz": 16.8, "highest_NQR_line_MHz": 2.67}}}, "structure": {"cell": {"a": 4.543, "b": 17.437, "c": 4.3}, "sites": [["Sr", "4c", 0, 0.1063, 0.25], ["Ir", "4c", 0, 0.3187, 0.25], ["Ge", "4c", 0, 0.4577, 0.25], ["Ge", "4c", 0, 0.7521, 0.25]], "relaxed_in": "r²SCAN", "starting_structure": "a calculated one from the Alexandria database"}, "ground_state": {"method": "r²SCAN", "program": "dft", "energy_above_hull_meV_per_atom": 10, "magnetic_order": "none"}, "notes_on_the_results": {"notes": ["By Löwdin's projections in the DFT code, Ir's d orbitals hold 8.12 electrons, and dxy + dx²−y² − (dxz + dyz)/2 − dz² is 0.00, with z along the axis of Vzz. These counts move charge from anions to cations, so they compare only between sites with like neighbours, and to about 0.03 electron. A positive imbalance makes Vzz more positive, but uneven p orbitals, which aren't counted, often outweigh it.", "The gradient at Ir is less sure than the known error says.", "At Sr, Ge1 and Ge2, a coarser mesh of k-points may change the gradient by up to a quarter, or by 0.04 × 10²¹ V/m² where it is small.", "Where the asymmetry is near 1, Vzz's sign and axis say little."]}, "run_times": {"this_property": ["r²SCAN single point with electric field gradients (8 atoms, 2,376 k-points): 56 s on 4 vCPUs (Intel Xeon).", "r²SCAN single point with electric field gradients on a coarser k-mesh as a check (8 atoms, 1,188 k-points): 2.2 min on 4 vCPUs (Intel Xeon).", "r²SCAN single point (8 atoms, 512 k-points): 32 s on 4 vCPUs (AMD EPYC).", "Together these used 15 vCPU-minutes."]}}